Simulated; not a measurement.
{"formula": "Sb4Se3", "space_group": "R-3m", "property": "Seebeck coefficient against doping and temperature", "of": {"carriers": "electrons"}, "method": {"name": "Boltzmann equation at a constant relaxation time, on HSE06's bands with spin–orbit coupling, as our own script fitted them to its levels and r²SCAN's", "program": "The DFT code and BoltzTraP2 26.3.1", "known_error": "In our tests on five undoped semimetals at 300 K, it had the wrong sign in two, and missed the measured coefficients by 8 to 79 μV/K, while it gave another, Fe₂VAl, a false gap of about 1 eV. In later tests with the DFT code on ScAs and WSi₂, whose bands overlap by over 1 eV, it had the right signs, and missed their small coefficients by up to 7 μV/K. Our only test on a doped crystal whose bands overlap by over 0.1 eV in r²SCAN was Cu₃SbSe₄, which is really a semiconductor, and there it missed measured coefficients by up to 370 μV/K. Our checks add no k-points between the lines that a note describes, so a value can occasionally be off by several times what they show, above all where many bands cross near an edge, as in a supercell."}, "notes": ["Each mass is that of one parabolic band with as many electrons and the same conductivity or Seebeck coefficient. Those are of the electrons alone, and count the undoped crystal's own among them.", "The values without an axis are for grains of all orientations side by side.", "While one sign of carrier conducts, the coefficient depends on how the relaxation time changes with energy, and not on its length. The second set of values has scattering in proportion to the density of states, which in doped crystals missed measurements by more, nearly always falling short, and sometimes had the wrong sign. Among undoped semimetals it had the measured sign in CoSi, NbP, NbAs, TaAs and ScAs, but on r²SCAN's bands not in Fe₂VAl.", "Doping only moves the Fermi level in the static crystal's bands, which is crude at 10²¹ per cm³. Phonon drag and polarons are left out, and whether the crystal can be so doped or so heated isn't calculated."], "caution": "Some of these results are doubtful; see the notes after them.", "structure": {"cell": {"a": 4.12, "c": 81.28}, "sites": [["Sb", "6c", 0, 0, 0.0352], ["Sb", "6c", 0, 0, 0.2469], ["Sb", "6c", 0, 0, 0.3177], ["Sb", "6c", 0, 0, 0.4647], ["Se", "6c", 0, 0, 0.1086], ["Se", "6c", 0, 0, 0.1837], ["Se", "6c", 0, 0, 0.4011]], "relaxed_in": "r²SCAN+rVV10", "starting_structure": "a calculated one, made by putting other elements into a structure from the Materials Project or the Crystallography Open Database and relaxing it with the learned potential PET-OMat"}, "values": {"net_doping_per_cm3": [1e+18, 1e+19, 1e+20, 1e+21], "seebeck_coefficient_microvolt_per_K": {"300 K": [35, 36, 46, -38], "600 K": [35, 35, 32, -65], "900 K": [11, 10, -2, -82]}, "seebeck_coefficient_with_scattering_by_density_of_states_microvolt_per_K": {"300 K": [2, 1, -24, 1], "600 K": [-10, -10, -13, 5], "900 K": [-5, -5, -3, 12]}, "seebeck_coefficient_by_axis_microvolt_per_K": {"a": {"300 K": [34, 36, 46, -40], "600 K": [37, 38, 37, -67], "900 K": [19, 19, 10, -81]}, "c": {"300 K": [36, 39, 47, -34], "600 K": [2, 1, -23, -60], "900 K": [-75, -78, -103, null]}}, "conductivity_over_relaxation_time_1e18_per_ohm_m_s": {"300 K": [24, 24, 19, 60], "600 K": [22, 22, 19, 54], "900 K": [22, 22, 21, 49]}, "conductivity_over_relaxation_time_by_axis_1e18_per_ohm_m_s": {"a": {"300 K": [33, 33, 26, 66], "600 K": [31, 30, 26, 61], "900 K": [31, 31, 29, 57]}, "c": {"300 K": [5.7, 5.6, 4.2, 48], "600 K": [5.2, 5.2, 4.9, 40], "900 K": [6.0, 6.1, 6.7, 34]}}, "undoped_seebeck_coefficient_microvolt_per_K": {"300 K": 34, "600 K": 35, "900 K": 11}, "undoped_seebeck_coefficient_with_scattering_by_density_of_states_microvolt_per_K": {"300 K": 3, "600 K": -10, "900 K": -5}, "undoped_seebeck_coefficient_by_axis_microvolt_per_K": {"a": {"300 K": 34, "600 K": 37, "900 K": 19}, "c": {"300 K": 36, "600 K": 2, "900 K": -75}}, "undoped_conductivity_over_relaxation_time_1e18_per_ohm_m_s": {"300 K": 24, "600 K": 22, "900 K": 23}, "undoped_conductivity_over_relaxation_time_by_axis_1e18_per_ohm_m_s": {"a": {"300 K": 33, "600 K": 31, "900 K": 31}, "c": {"300 K": 5.7, "600 K": 5.2, "900 K": 6.0}}, "undoped_carriers_of_each_sign_per_cm3": {"300 K": 1.4e+20, "600 K": 1.5e+20, "900 K": 1.8e+20}, "fermi_level_above_the_conduction_band_bottom_eV": {"300 K": [0.36, 0.36, 0.4, 0.73], "600 K": [0.36, 0.37, 0.41, 0.72], "900 K": [0.37, 0.38, 0.42, 0.69]}, "conductivity_mass_in_electron_masses": {"300 K": [0.43, 0.43, 0.45, 0.47], "600 K": [0.45, 0.46, 0.47, 0.52], "900 K": [0.48, 0.48, 0.49, 0.58]}, "seebeck_mass_in_electron_masses": {"300 K": [0.24, 0.24, 0.23, 1.3], "600 K": [0.29, 0.29, 0.32, 1.1], "900 K": [0.41, 0.42, 0.48, 1.0]}, "highest_power_factor_over_relaxation_time_1e10_W_per_m_K2_s": {"300 K": 13, "600 K": 27, "900 K": 34}, "doping_at_that_power_factor_per_cm3": {"300 K": 7e+20, "600 K": 7e+20, "900 K": 9e+20}, "seebeck_coefficient_at_that_power_factor_microvolt_per_K": {"300 K": -57, "600 K": -81, "900 K": -87}, "overlap_of_these_bands_eV": 0.43}, "ground_state": {"method": "r²SCAN+rVV10", "program": "dft", "energy_above_hull_meV_per_atom": 22, "magnetic_order": "none"}, "notes_on_the_results": {"notes": ["The bands are r²SCAN's, corrected by a fit to HSE06's own levels at 46 k-points. Near the edges the fit misses a point that is left out of it by about 8 meV, on average.", "The bands have an overlap of 0.43 eV, against an overlap of 0.38 eV in r²SCAN with spin–orbit coupling. A narrow gap or an overlap can change much with the method, and these results with it. HSE06 was made self-consistent on a thin k-mesh, which can widen a narrow gap by about 0.05 eV.", "The sums count the calculated bands' states within 1.2 eV of the band edges, with BoltzTraP2's limit on the Fermi function's argument (fd._FD_XMAX) set to 60. For the second set, our script finds the mean squared velocity at each energy in bins of 0.005 meV, on up to eight randomly shifted k-meshes.", "BoltzTraP2 interpolated the bands from 1,557 k-points that symmetry leaves distinct, and misses further points near the edges by about 1 meV. The crystal's lattice planes lie up to 27.1 Å apart, so each k-point near a band edge was put on a line of 16 across the zone, at right angles to those planes. As a check, the sums were repeated with lines of half as many, and with a Fourier series that is smoother from one line to the next, and on a coarser mesh of the interpolated bands, each time with other random shifts. That changes the given tables of Seebeck coefficients and conductivities by 5% or less, with a coefficient's size taken as at least 86 μV/K and at most 500. Any that it changes by over 5%, or doesn't give, is null, as is an axis's coefficient wherever its conductivity is. So is any mass or power factor that rests on one, or itself changes by over 10%, or whose best doping isn't settled.", "If the real crystal has a gap, even HSE06 may leave it too narrow or closed, since the structure was relaxed without one, which can move the bonds that set it.", "The undoped crystal's own electrons and holes change the coefficient by 10 μV/K or more up to 10²⁰ per cm³ at 300 K, up to 10²⁰ at 600 K and up to 10²⁰ at 900 K, and the second set's often at heavier doping and lower temperature too. Those values, of which some even have their sign reversed, hang on the overlap, and on giving electrons and holes the same relaxation time.", "The undoped values hang on the overlap, and the coefficient above all on the assumption that electrons and holes have the same relaxation time. At 600 and 900 K the two sets disagree even in its sign, so the bands alone don't settle it.", "The highest power factor is sought among the dopings of 10¹⁷ to 10²¹ per cm³ that give the coefficient the carriers' own sign, and leave the Fermi level within 0.5 eV of the overlap. At 300, 600 and 900 K its coefficient is under 100 μV/K in size, so the carriers' own conduction of heat would leave a poor thermoelectric."]}, "run_times": {"this_property": ["r²SCAN single point (14 atoms, 49 k-points): 10 s on 4 vCPUs (AMD EPYC).", "r²SCAN single point (14 atoms, 289 k-points): 8 s on 16 vCPUs (AMD EPYC).", "r²SCAN single point with band energies, 2 runs (14 atoms, 169 k-points): 15 s (bands at 60 k-points) and 39 s (bands at 267 k-points) on 16 vCPUs (AMD EPYC).", "r²SCAN single point with band energies, 2 runs (14 atoms, 169 k-points): 19 s (bands at 11 k-points) and 19 s (bands at 8 k-points) on 4 vCPUs (AMD EPYC).", "r²SCAN+SOC single point with band energies, 11 runs (14 atoms, 169 k-points): from 25 s (bands at 4 k-points) to 88 s (bands at 64 k-points) on 16 vCPUs (AMD EPYC), summing to 11 min.", "Gaussian-process model of a hybrid's correction to the bands, 4 runs: 2 s each on 4 vCPUs (AMD EPYC), summing to 8 s.", "HSE06+SOC single point with band energies, 7 runs (14 atoms, 16 k-points, bands at 6 k-points, light settings): 2.0 to 4.0 min each on 32 vCPUs (AMD EPYC), summing to 18 min.", "r²SCAN+SOC single point with band energies, 17 runs (14 atoms, 169 k-points, bands at 66 k-points): 79 s to 3.5 min each on 16 vCPUs (Intel Xeon), summing to 46 min.", "BoltzTraP2, band interpolation and Boltzmann transport, 4 runs (14 atoms, 14 bands): from 35 s (785 irreducible k-points) to 2.9 min (1,557 irreducible k-points) on 4 vCPUs (AMD EPYC), summing to 8.6 min.", "Together these used 26 vCPU-hours."]}}